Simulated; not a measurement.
{"formula": "Ni2HfSn", "space_group": "Fm-3m", "property": "sound speeds, the Debye temperature, and rough estimates of the thermal conductivity", "method": {"name": "Christoffel's equation for sound, starting from the crystal as relaxed in optB88-vdW", "program": "VASP 6.6.1", "run_in": "optB88-vdW", "by_quantity": ["Debye temperature, longitudinal speed of sound, transverse speed of sound: optB88-vdW, from the elastic constants"], "in_general": "The elastic constants, from strained cells in the ground state's own method, give the speeds and the Debye temperature. Cahill's model gives the conductivity of a glass, and Slack's formula a rough one for the crystal, with no scattering calculated and the anharmonicity guessed from Poisson's ratio. In our test on 51 measured crystals, with r²SCAN's elastic constants, Slack's was typically off by a factor of 2.6, either way. The ground state's own program gives the stresses. Our own scripts fit the elastic constants to them, and apply the published formulas."}, "values": {"longitudinal_sound_speed_of_a_polycrystal_in_km/s": 4.39, "shear_sound_speed_of_a_polycrystal_in_km/s": 2.03, "Debye_mean_of_the_sound_speeds_in_km/s": 2.24, "highest_sound_speed_in_any_direction_in_km/s": 4.73, "lowest_sound_speed_in_any_direction_in_km/s": 1.44, "acoustic_impedance_of_a_polycrystal_in_MRayl": 49.1, "Debye_temperature_from_the_elastic_constants_in_K": 268, "least_lattice_thermal_conductivity_at_300_K_by_Cahill's_model_in_W/(m_K)": 0.7, "lattice_thermal_conductivity_at_300_K_by_Slack's_formula_in_W/(m_K)": null}, "structure": {"cell": {"a": 6.271}, "sites": [["Ni", "8c", 0.25, 0.25, 0.25], ["Hf", "4a", 0, 0, 0], ["Sn", "4b", 0.5, 0.5, 0.5]], "relaxed_in": "optB88-vdW", "starting_structure": "a measured one from the Crystallography Open Database"}, "notes_on_the_results": {"notes": ["Sound, from the elastic constants by VASP's optB88-vdW: in a polycrystal 4.39 km/s lengthwise and 2.03 in shear, from a bulk modulus of 154 GPa, a shear modulus of 45.8 GPa and a density of 11.17 g/cm³. Its acoustic impedance is 49.1 MRayl.", "The three waves' speeds in km/s are 4.07, 2.54 and 2.54 along a. Over all directions they range from 1.44 to 4.73.", "Debye temperature: 268 K, from a mean speed of 2.24 km/s, which is over the single crystal's directions and weights the slowest waves most.", "Cahill's model gives 0.70 W/(m K) at 300 K for the conductivity that its lattice would have as a glass, which is roughly the least that it could have.", "In optB88-vdW it is a metal, whose electrons carry and scatter heat, so Slack's estimate is left out."]}, "run_times": {"this_calculation": ["The learned potential PET-OMat, finite-difference Hessian to precondition DFT's relaxation, 2 runs (4 atoms): 7 to 8 s each on 4 vCPUs (AMD EPYC).", "VASP, optB88-vdW relaxation in a fixed cell for the elastic constants, 2 runs (4 atoms, 17×17×17 k-mesh): 11 min (2 steps) and 12 min (3 steps) on 16 vCPUs.", "Together these used 6.1 vCPU-hours."]}}